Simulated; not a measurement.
{"formula": "Ba2PuO5(OH)", "space_group": "P1", "property": "Bader charges", "method": {"name": "r²SCAN+U (U = 1 eV on Pu), with Bader's analysis of the density", "program": "our DFT code", "known_error": "In our tests on over 100 crystals, our DFT code's and VASP's mean charges of an element differed by 0.01 e in the median, and by about 0.3 e at most, in perchlorates, where our DFT code's match a calculation with all the electrons."}, "notes": ["Sites are numbered by element in the order of the structure's list, and are given only where an element's atoms differ by 0.05 e or more.", "A Bader charge is not an oxidation state: in a salt it's usually smaller, and in an alloy it also counts how the atoms share the space.", "Our own script averages the atoms' charges, and gives any maximum of the density on a bond between two like atoms of a non-metal or metalloid to those atoms.", "The values leave out spin–orbit coupling.", "The remaining notes are on the crystal's structure and ground state.", "With spin–orbit coupling a gap in r²SCAN+U is usually too narrow, so it needn't be nearer the real one than the gap without.", "r²SCAN+U can choose the wrong magnetic order, or give one to a crystal that really has none."], "caution": "The crystal's structure or ground state is in some doubt; see the notes after the results.", "values": {"mean_charges_e": {"Ba": 1.64, "Pu": 2.68, "O": -1.09, "H": 0.59}, "charges_of_unlike_sites_e": {"O1": -1.28, "O2": -1.11, "O3": -1.05, "O4": -1.07, "O5": -1.05, "O6": -0.98}, "mean_basin_volumes_Å3": {"Ba": 24.5, "Pu": 12.8, "O": 16.0, "H": 2.6}}, "structure": {"cell": {"a": 5.687, "b": 5.943, "c": 6.334, "alpha": 92.02, "beta": 118.32, "gamma": 116.18}, "sites": [["Ba", "1a", 0, 0, 0], ["Ba", "1a", -0.0018, 0.5396, 0.4774], ["Pu", "1a", 0.4978, 0.2681, 0.7342], ["O", "1a", 0.0127, 0.5301, 0.0656], ["O", "1a", 0.0517, 0.0431, 0.4336], ["O", "1a", 0.389, 0.4239, 0.9203], ["O", "1a", 0.4324, 0.9849, 0.8879], ["O", "1a", 0.5706, 0.5535, 0.5867], ["O", "1a", 0.6288, 0.1273, 0.5682], ["H", "1a", 0.1906, 0.5666, 0.0557]], "relaxed_in": "r²SCAN+U (U = 1 eV on Pu)", "starting_structure": "a calculated one from the Alexandria database"}, "ground_state": {"method": "r²SCAN+U", "program": "our DFT code", "energy_above_hull_meV_per_atom": 50, "magnetic_order": "antiferromagnetic", "kind_of_order_is_decided_in_this_method": false}, "notes_on_the_results": {"notes": ["The remaining notes are on the crystal's structure and ground state.", "The ground state's moments on plutonium are the spins alone, without the orbital moments that spin–orbit coupling brings. The real moments on plutonium, and their order, may be quite different, or they may vanish.", "The magnetic order is undecided, since the lowest states are too close to rank with confidence.", "The gap depends on the order: in r²SCAN+U and on the same k-points, another state, with a net moment of 1.0 μB per formula unit, has a gap that is 0.09 eV narrower."]}, "run_times": {"this_property": ["Our DFT code, r²SCAN+U single point with Bader charges (20 atoms, 126 k-points, spin-polarised): 2.0 min on 16 vCPUs (AMD EPYC)."]}}